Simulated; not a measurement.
{"formula": "MnPd8Zn2", "space_group": "Immm", "property": "Bader charges", "method": {"name": "r²SCAN, with Bader's analysis of the density", "program": "our DFT code", "known_error": "In our tests on over 100 crystals, our DFT code's and VASP's mean charges of an element differed by 0.01 e in the median, and by about 0.3 e at most, in perchlorates, where our DFT code's match a calculation with all the electrons."}, "notes": ["A Bader charge is not an oxidation state: in a salt it's usually smaller, and in an alloy it also counts how the atoms share the space.", "Our own script averages the atoms' charges, and gives any maximum of the density on a bond between two like atoms of a non-metal or metalloid to those atoms.", "Electrons between the atoms, as in an electride, count as an atom's unless the density has a maximum there.", "The remaining notes are on the crystal's structure and ground state.", "r²SCAN can give a metal moments that are too large, or that the real one lacks, and can choose the wrong order."], "values": {"mean_charges_e": {"Mn": 0.96, "Pd": -0.25, "Zn": 0.52}, "mean_basin_volumes_Å3": {"Mn": 10.8, "Pd": 16.6, "Zn": 10.8}}, "structure": {"cell": {"a": 4.061, "b": 6.847, "c": 11.873}, "sites": [["Mn", "2a", 0, 0, 0], ["Pd", "4h", 0, 0.1967, 0.5], ["Pd", "4j", 0.5, 0, 0.1482], ["Pd", "8l", 0, 0.2792, 0.1591], ["Zn", "4i", 0, 0, 0.3066]], "relaxed_in": "r²SCAN", "starting_structure": "a calculated one from the Alexandria database"}, "ground_state": {"method": "r²SCAN", "program": "our DFT code", "energy_above_hull_meV_per_atom": 73, "magnetic_order": "ferromagnetic"}, "run_times": {"this_property": ["Our DFT code, r²SCAN single point with Bader charges (11 atoms, 640 k-points, spin-polarised): 1.8 min on 16 vCPUs (Intel Xeon)."]}}